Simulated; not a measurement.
{"formula": "KIn(TeO3)2", "space_group": "Pnma", "property": "relaxed structure and ground state", "method": {"name": "rVV10", "program": "VASP 6.6.1", "in_general": "The crystal is relaxed with density functional theory in VASP, a plane-wave PAW code, using rVV10, a nonlocal van der Waals functional, with spin. DFT starts from a learned potential's guess (PET-MAD or PET-OMat) where that lies near the starting structure, and from the starting structure too where the guess goes far. A few collinear magnetic orders are tried wherever a moment survives, and the relaxation keeps the starting symmetry unless such an order lowers it. All this is at 0 K, for perfectly ordered crystals, without zero-point energy, spin–orbit coupling or a Hubbard U. VASP gives the energies, forces and stresses, and our own optimiser moves the atoms and the cell, with the stress corrected for the finite cutoff."}, "structure": {"cell": {"a": 13.367, "b": 5.945, "c": 8.272}, "sites": [["K", "4c", 0.1321, 0.25, 0.0083], ["In", "4c", 0.4098, 0.25, 0.7852], ["Te", "4c", 0.1958, 0.25, 0.5083], ["Te", "4c", 0.4208, 0.25, 0.218], ["O", "4c", 0.3381, 0.25, 0.5443], ["O", "4c", 0.4904, 0.25, 0.0145], ["O", "8d", 0.01, 0.5056, 0.814], ["O", "8d", 0.2028, 0.0046, 0.3593]], "relaxed_in": "rVV10", "starting_structure": "a measured one from the Crystallography Open Database", "before_relaxation": {"space_group": "Pnma", "cell": {"a": 13.304, "b": 5.834, "c": 8.251}, "sites": [["K", "4c", 0.1306, 0.25, 0.005], ["In", "4c", 0.4074, 0.25, 0.7878], ["Te", "4c", 0.1974, 0.25, 0.5109], ["Te", "4c", 0.4248, 0.25, 0.214], ["O", "4c", 0.3361, 0.25, 0.5518], ["O", "4c", 0.4877, 0.25, 0.0118], ["O", "8d", 0.006, 0.5072, 0.8063], ["O", "8d", 0.2014, 0.0056, 0.3662]]}}, "values": {"volume_Å3_per_atom": 16.43, "density_g_per_cm3": 5.1, "formation_energy_eV_per_atom": -1.477, "band_gap_eV": 2.76, "least_direct_gap_eV": 2.76, "magnetic_order": "none"}, "measured": ["Measured at 298 K: a = 13.304 Å, b = 5.834 Å and c = 8.251 Å (Bae et al., Inorganic Chemistry, 2014; COD 4341255). The relaxed volume is 2.6% larger. In the measured cell, the relaxed fractional coordinates put every atom within 0.09 Å of its measured place."], "notes_on_the_results": {"notes": ["Relaxed KIn(TeO₃)₂: space group Pnma, 40 atoms in the primitive cell, 16.43 Å³ per atom, 5.10 g/cm³", "Neighbours: K has 10 O (8 at 2.75 to 3.01 and 2 at 3.38 Å) [1 more O at 3.95 Å]. In has 6 O at 2.18 to 2.22 Å [InO₆ octahedron, angles 86 to 95°]. Te1 and Te2 have 3 O at 1.90 to 1.93 Å [TeO₃ trigonal pyramid]. O1 and O3 have 1 Te at 1.90 to 1.93 Å, 1 In at 2.19 to 2.21 Å (Te–O–In 125 to 132°) and 2 K at 2.75 to 3.01 Å. O2 has 1 Te at 1.92 Å and 1 In at 2.18 Å (Te–O–In 121°). O4 has 1 Te at 1.91 Å, 1 In at 2.22 Å (Te–O–In 132°) and 2 K at 2.95 and 3.38 Å. The shortest K–Te distance is 3.62 Å and K–In 3.79 Å.", "Formation energy: −1.477 eV per atom, from bcc K (space group Im-3m), fcc In (space group Fm-3m, not its usual form), trigonal Te (space group P3_121) and O₂ molecules.", "Magnetism: no moments survive from a start with parallel spins.", "Band gap (rVV10): 2.76 eV, direct, at Γ."]}, "run_times": {"this_calculation": ["The learned potential PET-MAD, first guess at the structure, which DFT may not use (40 atoms): 16 s on 4 vCPUs (AMD EPYC).", "VASP, rVV10 single point, 2 runs (40 atoms): 4.3 min (8 k-points, spin-polarised, light settings) and 6.2 min (36 k-points) on 32 vCPUs (AMD EPYC).", "The learned potential PET-OMat, finite-difference Hessian to precondition DFT's relaxation (40 atoms): 12 s on 4 vCPUs (AMD EPYC).", "VASP, rVV10 relaxation (40 atoms, 8 k-points, 4 steps): 15 min on 32 vCPUs (Intel Xeon).", "VASP, rVV10 single point with band energies (40 atoms, 18 k-points, bands at 87 k-points): 31 min on 32 vCPUs (AMD EPYC).", "Together these used 30 vCPU-hours."]}}